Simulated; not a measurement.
{"formula": "AgZnInTe3", "space_group": "Cm", "property": "Seebeck coefficient against doping and temperature", "of": {"carriers": "holes"}, "method": {"name": "Boltzmann equation at a constant relaxation time, on HSE06's bands with spin–orbit coupling, as our own script fitted them to its levels and r²SCAN's", "program": "The DFT code and BoltzTraP2 26.3.1", "known_error": "In our tests on 16 doped crystals with gaps under 1 eV in r²SCAN, it missed 66 measured coefficients by 20 μV/K in the median, and nine in ten by under 70."}, "notes": ["BoltzTraP2 interpolated the bands from 459 k-points that symmetry leaves distinct, and misses further points near the edges by about 1 meV.", "Each mass is that of one parabolic band with as many holes and the same conductivity or Seebeck coefficient.", "The values without an axis are for grains of all orientations side by side. In so low a symmetry the axes are the conductivity's principal ones, which are found anew at each doping and temperature.", "While one sign of carrier conducts, the coefficient depends on how the relaxation time changes with energy, and not on its length. The second set of values has scattering in proportion to the density of states, which in doped crystals missed measurements by more, nearly always falling short, and sometimes had the wrong sign.", "Doping only moves the Fermi level in the static crystal's bands, which is crude at 10²¹ per cm³. Phonon drag and polarons are left out, and whether the crystal can be so doped or so heated isn't calculated.", "The remaining notes are on the crystal's structure and ground state.", "r²SCAN+rVV10 puts Cu's and Ag's filled d levels too high, so such a compound's gap is typically 0.6 to 1.1 eV too narrow, and can close.", "With spin–orbit coupling a gap in r²SCAN+rVV10 is usually too narrow, so it needn't be nearer the real one than the gap without."], "caution": "Some of these results are doubtful; see the notes after them.", "structure": {"cell": {"a": 14.823, "b": 4.45, "c": 6.367, "beta": 115.52}, "sites": [["Ag", "2a", 0, 0, 0], ["Zn", "2a", 0.3389, 0, 0.3382], ["In", "2a", 0.6688, 0, 0.6552], ["Te", "2a", 0.1746, 0, 0.9364], ["Te", "2a", 0.4945, 0, 0.2489], ["Te", "2a", 0.8377, 0, 0.5656]], "relaxed_in": "r²SCAN+rVV10", "starting_structure": "a calculated one, made by putting other elements into a structure from the Materials Project or the Crystallography Open Database and relaxing it with the learned potential PET-OMat"}, "values": {"net_doping_per_cm3": [1e+18, 1e+19, 1e+20, 1e+21], "seebeck_coefficient_microvolt_per_K": {"300 K": [385, 207, 95, 26], "600 K": [526, 333, 172, 53], "900 K": [577, 406, 224, 77]}, "seebeck_coefficient_with_scattering_by_density_of_states_microvolt_per_K": {"300 K": [288, 116, 24, 13], "600 K": [413, 223, 80, 26], "900 K": [247, 296, 133, 39]}, "seebeck_coefficient_by_axis_microvolt_per_K": {"best conducting": {"300 K": [385, 206, 95, 24], "600 K": [524, 331, 169, 49], "900 K": [585, 402, 220, 74]}, "second": {"300 K": [394, 217, 102, 26], "600 K": [537, 344, 178, 49], "900 K": [572, 412, 228, 69]}, "third": {"300 K": [363, 187, 73, 49], "600 K": [513, 323, 181, 91], "900 K": [501, 432, 264, 125]}}, "conductivity_over_relaxation_time_1e18_per_ohm_m_s": {"300 K": [0.086, 0.79, 5.8, 40], "600 K": [0.063, 0.62, 5.3, 39], "900 K": [0.054, 0.53, 4.9, 37]}, "conductivity_over_relaxation_time_by_axis_1e18_per_ohm_m_s": {"best conducting": {"300 K": [0.19, 1.7, 13, 80], "600 K": [0.14, 1.3, 12, 78], "900 K": [0.12, 1.1, 10, 75]}, "second": {"300 K": [0.052, 0.48, 4.0, 29], "600 K": [0.041, 0.41, 3.7, 28], "900 K": [0.037, 0.36, 3.4, 26]}, "third": {"300 K": [0.017, 0.15, 0.84, 10], "600 K": [0.011, 0.1, 0.8, 10], "900 K": [0.0099, 0.089, 0.84, 10]}}, "undoped_seebeck_coefficient_microvolt_per_K": {"600 K": -430, "900 K": -294}, "undoped_seebeck_coefficient_with_scattering_by_density_of_states_microvolt_per_K": {"600 K": -729, "900 K": -488}, "undoped_seebeck_coefficient_by_axis_microvolt_per_K": {"best conducting": {"600 K": -164, "900 K": -114}, "second": {"600 K": -552, "900 K": -377}, "third": {"600 K": -738, "900 K": -513}}, "undoped_conductivity_over_relaxation_time_1e18_per_ohm_m_s": {"600 K": 0.00054, "900 K": 0.017}, "undoped_conductivity_over_relaxation_time_by_axis_1e18_per_ohm_m_s": {"best conducting": {"600 K": 0.00071, "900 K": 0.023}, "second": {"600 K": 0.0005, "900 K": 0.016}, "third": {"600 K": 0.00041, "900 K": 0.013}}, "undoped_carriers_of_each_sign_per_cm3": {"600 K": 1800000000000000.0, "900 K": 7e+16}, "fermi_level_below_the_valence_band_top_eV": {"300 K": [-0.05, 0.02, 0.13, 0.39], "600 K": [-0.17, -0.05, 0.1, 0.39], "900 K": [-0.33, -0.15, 0.05, 0.37]}, "conductivity_mass_in_electron_masses": {"300 K": [0.33, 0.36, 0.48, 0.71], "600 K": [0.45, 0.46, 0.53, 0.73], "900 K": [0.53, 0.54, 0.58, 0.76]}, "seebeck_mass_in_electron_masses": {"300 K": [0.43, 0.47, 0.73, 0.88], "600 K": [0.64, 0.66, 0.8, 0.89], "900 K": [0.78, 0.79, 0.85, 0.89]}, "highest_power_factor_over_relaxation_time_1e10_W_per_m_K2_s": {"300 K": 6.0, "600 K": 18, "900 K": 30}, "doping_at_that_power_factor_per_cm3": {"300 K": 2e+20, "600 K": 3e+20, "900 K": 3e+20}, "seebeck_coefficient_at_that_power_factor_microvolt_per_K": {"300 K": 72, "600 K": 119, "900 K": 144}, "with_a_coefficient_of_at_least_100_microvolt_per_K": {"highest_power_factor_over_relaxation_time_1e10_W_per_m_K2_s": {"300 K": 5.1}, "doping_at_that_power_factor_per_cm3": {"300 K": 9e+19}, "seebeck_coefficient_at_that_power_factor_microvolt_per_K": {"300 K": 100}}, "gap_of_these_bands_eV": 0.87}, "ground_state": {"method": "r²SCAN+rVV10", "program": "dft", "energy_above_hull_meV_per_atom": 14, "magnetic_order": "none"}, "notes_on_the_results": {"notes": ["The bands are r²SCAN's, corrected by a fit to HSE06's own levels at 43 k-points. Near the edges the fit misses a point that is left out of it by about 2 meV, on average.", "The bands have a gap of 0.87 eV, against a gap of 0.48 eV in r²SCAN with spin–orbit coupling. HSE06 was made self-consistent on a thin k-mesh, which can widen a narrow gap by about 0.05 eV.", "Within 0.3 eV of their top, the valence bands have maxima at Γ (one valley) and at Γ (one valley, 0.22 eV lower).", "The undoped crystal's own electrons and holes change the coefficient by 10 μV/K or more up to 10¹⁸ per cm³ at 900 K, and the second set's often at heavier doping and lower temperature too. Those values hang on the gap, and on giving electrons and holes the same relaxation time.", "The undoped values hang on the gap, and the coefficient above all on the assumption that electrons and holes have the same relaxation time. At 600 and 900 K they hold only for a perfect crystal, since a real one's defects can outnumber so few carriers. At 300 K the gap is too wide for the sums to give them.", "The highest power factor is sought among the dopings of 10¹⁷ to 10²¹ per cm³ that give the coefficient the carriers' own sign, and leave the Fermi level within 0.5 eV of the gap. At 300 K its coefficient is under 100 μV/K in size, so the carriers' own conduction of heat would leave a poor thermoelectric."]}, "run_times": {"this_property": ["r²SCAN single point, 2 runs (6 atoms): 9 s (48 k-points) and 20 s (192 k-points) on 4 vCPUs (AMD EPYC).", "r²SCAN single point with band energies (6 atoms, 135 k-points, bands at 164 k-points): 15 s on 16 vCPUs (AMD EPYC).", "r²SCAN single point with band energies (6 atoms, 135 k-points, bands at 16 k-points): 21 s on 4 vCPUs (AMD EPYC).", "r²SCAN+SOC single point with band energies, 8 runs (6 atoms, 120 k-points): from 18 s (bands at 12 k-points) to 43 s (bands at 127 k-points) on 16 vCPUs (AMD EPYC), summing to 4.1 min.", "Gaussian-process model of a hybrid's correction to the bands, 3 runs: 1 to 2 s each on 4 vCPUs (Intel Xeon), summing to 5 s.", "HSE06+SOC single point with band energies, 2 runs (6 atoms, 30 k-points, light settings): 2.0 min (bands at 13 k-points) and 3.5 min (bands at 18 k-points) on 16 vCPUs (AMD EPYC).", "BoltzTraP2, band interpolation and Boltzmann transport (6 atoms, 8 bands, 459 irreducible k-points): 19 s on 4 vCPUs (Intel Xeon).", "BoltzTraP2, band interpolation and search for valleys (6 atoms, 8 bands, 459 irreducible k-points): 18 s on 4 vCPUs (Intel Xeon).", "Together these used 2.7 vCPU-hours."]}}